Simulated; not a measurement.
{"formula": "Cu2HgSiSe4", "space_group": "Pmn2_1", "property": "point defect", "of": {"defect": "Cu on Hg's site"}, "method": {"name": "HSE06 supercell at one k-point, with the atoms held where r²SCAN left them after a search in PBEsol, and corrected for its size", "program": "VASP 6.6.1, with our DFT code for the band gap and the permittivities, our DFT code for the step to the valence-band top, and pydefect 0.10.1 for the correction", "known_error": "This sort of defect wasn't checked systematically, but donors' levels deeper than 0.1 eV were 0.3 eV from measured ones on average, and anion vacancies' 0.5 eV. Any check of this hybrid's levels against measurement, here or in the notes, used r²SCAN's step from the supercell's highest filled level to the valence-band top. None was repeated with the hybrid's own step, which is used here. That step is calculated in our DFT code, and is taken to be the same in VASP."}, "notes": ["Charges from +1 to −3 were calculated, in a supercell of 48 atoms whose images lie 9.5 Å apart. There, at one mean-value k-point, away from Γ, VASP relaxed 13 defect structures with PBEsol, and then, with r²SCAN, the best at each charge that the defect held. A relaxation stops, often at its first step in the second functional, once it is predicted to gain under 4 meV more in the first or 8 meV in the second, and that gain is counted. One that runs out of steps may have up to 50 meV left. The size correction (after Kumagai and Oba) uses a static permittivity of 11.8 to 17.4 by axis, from our DFT code's perturbation theory with r²SCAN. That functional gives this crystal a direct gap of only 0.30 eV, so the permittivity is a rough one, from a coarse k-mesh that avoids the points of high symmetry.", "Where Cu has a partly filled d or f shell, its levels are less sure, since its structures and spins are r²SCAN's, and a hybrid too can misplace such a shell.", "The remaining notes are on the crystal's structure and ground state.", "The ground state's two gaps alone don't show whether spin–orbit coupling has inverted the bands.", "r²SCAN puts Cu's and Ag's filled d levels too high, so such a compound's gap is typically 0.6 to 1.1 eV too narrow, and can close."], "caution": "Some of these results are doubtful; see the notes after them.", "values": {"host_band_gap_eV": 1.05, "stable_charges": [0, -1], "transition_levels": [{"charges": "0/-1", "above_valence_band_eV": 0.13, "below_conduction_band_eV": 0.92}]}, "structure": {"cell": {"a": 8.035, "b": 6.81, "c": 6.589}, "sites": [["Cu", "4b", 0.2517, 0.1738, 0], ["Hg", "2a", 0, 0.6493, 0.002], ["Si", "2a", 0, 0.3214, 0.4939], ["Se", "2a", 0, 0.2886, 0.8426], ["Se", "2a", 0, 0.6492, 0.4066], ["Se", "4b", 0.2268, 0.1574, 0.3642]], "relaxed_in": "r²SCAN", "starting_structure": "a calculated one from the Materials Project"}, "ground_state": {"method": "r²SCAN", "program": "our DFT code", "energy_above_hull_meV_per_atom": 0, "magnetic_order": "none"}, "notes_on_the_results": {"notes": ["VASP then ran HSE06 on two of the defect's structures and on the perfect cell, with the atoms held. Those are the states that were stable in r²SCAN or might become so, and the hybrid hasn't tested any other charge. The valence-band top is the perfect cell's highest level, moved by HSE06's own step from its k-point to the true top, and the gap of 1.0 eV is HSE06's by our DFT code. These values leave out spin–orbit coupling, which narrows the ground state's gap by 0.02 eV. The step from the perfect cell's highest filled level to the valence-band top is 0.25 eV, by two HSE06 runs in our DFT code on r²SCAN's structures: the perfect supercell at its one k-point, and the crystal's own cell on a k-mesh. Having only one k-point shifts that level, usually downwards through the exact exchange, and counting the step from it cancels that error.", "As the Fermi level rises through the gap, the defect's charge goes from 0 to −1. (0/−1) lies 0.13 eV above the valence-band top and 0.92 eV below the conduction-band bottom. No positive state was found to be stable in the gap.", "Counting from the valence-band top, the study from r²SCAN's energies, in the same gap, has (0/−1) at 0.56 eV. Not all of that study's levels are settled.", "At a charge of −1, it has 4 Se at 2.44 to 2.52 Å, where Hg had 4 Se at 2.67 to 2.72 Å. At a charge of 0, with one unpaired electron, it has 4 Se at 2.43 to 2.51 Å, where Hg had 4 Se at 2.67 to 2.72 Å.", "Places off the site weren't searched at a charge of −1, and so small an ion may lie lower at one. Only the nearest neighbours are listed, so longer bonds may be left out."]}, "run_times": {"this_property": ["Our DFT code, HSE06 single point with band energies (16 atoms, 54 k-points, bands at 1 k-point): 3.5 min on 16 vCPUs (AMD EPYC).", "Our DFT code, r²SCAN single point with band energies (16 atoms, 54 k-points, bands at 4 k-points): 27 s on 4 vCPUs (AMD EPYC).", "Our DFT code, r²SCAN DFPT permittivity and Born charges with their ground state (16 atoms, 36 k-points): 6.0 min on 16 vCPUs (AMD EPYC).", "Our DFT code, r²SCAN DFPT Γ-point phonons with their ground state (16 atoms, 36 k-points): 62 min on 16 vCPUs (AMD EPYC).", "pydefect, finite-size charge corrections, 16 runs: 2 s each on 4 vCPUs, summing to 32 s.", "Our DFT code, HSE06 single point of the perfect supercell for the step to the valence-band top (48 atoms, 1 k-point): 20 s on 16 vCPUs (Intel Xeon).", "Our DFT code, HSE06 single point with band edges for the step to the valence-band top (16 atoms, 48 k-points): 28 s on 16 vCPUs (Intel Xeon).", "Its runs, timed or not, include those on the perfect crystal, and the semilocal search for the defect's structures."]}}